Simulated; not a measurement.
{"formula": "CoS2", "space_group": "Pnnm", "property": "band gap", "method": {"name": "HSE06, without phonons or spin–orbit coupling", "program": "dft", "known_error": "In our tests HSE06 and r²SCAN disagreed on which magnets are half-metals, as on Co₂MnSi and Co₂FeSi, and we have no test of one spin's gap against measurement."}, "notes": ["HSE06 exaggerates a metal's splitting of the spins, and can make a half-metal of one that really has no such gap, or no moments.", "The calculation keeps the crystal's symmetry, so it could miss a gap that needs orbitals or charges to order, or atoms to pair.", "The remaining notes are on the crystal's structure and ground state.", "Without a U, r²SCAN can turn an insulating sulfide or selenide with moments into a metal, as r²SCAN did GaV₄S₈ in our tests, though most such metals had no gap in HSE06 either.", "r²SCAN can give a metal moments that are too large, or that the real one lacks, and can choose the wrong order."], "structure": {"cell": {"a": 4.521, "b": 5.491, "c": 3.478}, "sites": [["Co", "2a", 0, 0, 0], ["S", "4g", 0.1882, 0.3852, 0]], "relaxed_in": "r²SCAN", "starting_structure": "a calculated one from the Alexandria database"}, "values": {"band_gap_eV": 0.0, "gap_of_one_spin_eV": 2.99}, "measured": ["Measured on CoS2 (Pa-3): band gap 0 eV (a metal, no gap)."], "ground_state": {"method": "r²SCAN", "program": "dft", "energy_above_hull_meV_per_atom": 0, "band_gap_eV": 0.0, "magnetic_order": "ferromagnetic"}, "notes_on_the_results": {"notes": ["It is a half-metal in HSE06: the minority spin has a gap of 2.99 eV, with the Fermi level about 1.2 eV above the gap's lower edge.", "In r²SCAN it is a half-metal too."]}, "run_times": {"this_property": ["HSE06 single point with band energies, 2 runs (6 atoms, 192 k-points, bands at 9 k-points, spin-polarised): 29 to 32 s each on 16 vCPUs (AMD EPYC).", "PBEsol+U single point, 2 runs (6 atoms, 32 k-points, spin-polarised): 5 to 6 s each on 4 vCPUs (AMD EPYC).", "PBEsol+U search for the lowest filling of the orbitals (6 atoms, 32 k-points, spin-polarised, light settings): 6 s on 4 vCPUs (AMD EPYC).", "Together these used 17 vCPU-minutes."]}}